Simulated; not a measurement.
{"formula": "Ni3Sn4", "space_group": "C2/m", "property": "surface energy and work function", "of": {"face": "(1 0 0)", "terminations": ["Sn, with Ni at 0.51 Å beneath it as cut", "Sn, with Ni at 0.85 Å beneath it as cut"]}, "method": {"name": "r²SCAN on a slab", "program": "dft", "known_error": "In our r²SCAN tests, work functions were 0.2 eV too low on average and up to 0.7 (37 faces of 16 crystals), and five elements' mean surface energies within 21% of measurement; compounds' are untested."}, "notes": ["The slab has no spin, so any moment that Ni would take up at the face is left out.", "The surface stress is rough: in our test on one face of a metal, it went from 0.8 to 1.9 N/m with the mesh and the thickness.", "The cut breaks 19.0 Ni–Sn (2.53 to 2.75 Å), 9.5 Sn–Sn (3.27 Å) and 4.7 Ni–Ni (2.75 Å) bonds per nm², for the two new faces together.", "The slab's two sides differ, so its energy and stress are their means, and any pair of numbers is in the order of the terminations.", "The slab is bare and stoichiometric. A learned potential (PET-OMat) chose its cut and starting positions, from which r²SCAN relaxed it, with its middle held. A reconstruction may have been missed, and no other thickness was tried.", "The values leave out spin–orbit coupling.", "The remaining notes are on the crystal's structure and ground state.", "r²SCAN puts grey tin, the reference for Sn, about 0.1 eV per atom too far below white tin, the metal (against the real difference in Mehl et al., arXiv:2010.07168). So a metal's formation energy can be about 0.1 eV too high for each Sn atom, as our fit to measured intermetallics also finds, with a wide scatter. That changes its energy above the hull only where elemental Sn is a competing phase."], "structure": {"cell": {"a": 12.183, "b": 4.059, "c": 5.2, "beta": 105.06}, "sites": [["Ni", "2a", 0, 0, 0], ["Ni", "4i", 0.2154, 0, 0.3364], ["Sn", "4i", 0.1722, 0, 0.8128], ["Sn", "4i", 0.4274, 0, 0.6864]], "relaxed_in": "r²SCAN", "starting_structure": "a measured one from the Crystallography Open Database", "slab": {"atoms": 21, "thickness_A": 17.6, "surface_cell": {"a": 4.06, "b": 5.2, "gamma": 90.0}}}, "values": {"mean_surface_energy_J_per_m2": 1.13, "work_function_eV": [4.35, 4.39], "mean_tensile_surface_stress_averaged_over_directions_N_per_m": 0.3, "outer_atoms_move_out_from_slab_middle_A": [{"Sn": -0.04}, {"Sn": -0.05}]}, "ground_state": {"method": "r²SCAN", "program": "dft", "energy_above_hull_meV_per_atom": 7, "magnetic_order": "none"}, "notes_on_the_results": {"notes": ["Another cut of this face gives 1.16 J/m², as the mean of its two sides.", "Another cut of this face gives 1.15 J/m²."]}, "run_times": {"this_property": ["The learned potential PET-OMat, first guess at the structure, which DFT may not use (7 atoms): 9 s on 4 vCPUs (AMD EPYC).", "The learned potential PET-OMat, screening and relaxations of candidate slabs, 3 runs (at most 112 atoms): from 28 s (1 face) to 3.0 min (16 faces) on 16 vCPUs, summing to 4.0 min.", "r²SCAN relaxation in a fixed cell, 5 runs (cell with vacuum): from 1.9 min (21 atoms, 63 k-points, 5 steps) to 27 min (42 atoms, 35 k-points, 5 steps) on 16 vCPUs, summing to 60 min.", "r²SCAN single point, 9 runs: from 28 s (7 atoms, 2,548 k-points) to 13 min (42 atoms, 77 k-points, cell with vacuum) on 16 vCPUs, summing to 25 min.", "Together these used 24 vCPU-hours.", "These runs were for 5 cuts of its faces together."]}}